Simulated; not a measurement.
{"formula": "BiCdS2Br", "space_group": "C2/m", "property": "refractive index and optical absorption", "method": {"name": "r²SCAN by independent particles, moved to HSE06's gap, without excitons, local fields, phonons or spin–orbit coupling", "program": "dft", "known_error": "In our tests on 54 crystals with direct gaps over 1.2 eV, it missed the refractive index measured below the gap by 3% on average, while Abbe numbers were about a quarter too high, and absorption near the edge was often only half the measured."}, "notes": ["If p, d or f levels of Bi form a band edge, spin–orbit coupling mixes them, which can brighten a weak or forbidden transition, though not one that parity forbids, and can shrink the spread between polarisations.", "The onsets share the error of HSE06's gap. In our tests on 56 compounds of Tl, Pb or Bi, HSE06 without spin–orbit coupling missed the measured gap by 0.5 eV on average, and was usually too wide.", "Coordinates of k are in the reciprocal axes of the conventional cell.", "The remaining notes are on the crystal's structure and ground state.", "Without spin–orbit coupling, the gap in r²SCAN of a compound of Pb, Bi or Po can be far wider than the real one, as it is in PbTe and Bi₂Te₃.", "With spin–orbit coupling a gap in r²SCAN is usually too narrow, so it needn't be nearer the real one than the gap without."], "caution": "Some of these results are doubtful; see the notes after them.", "values": {"refractive_index_at_long_wavelengths": 2.73, "electronic_permittivity": 7.46, "refractive_index_at_589_nm": 2.99, "refractive_index_at_589_nm_by_polarisation": {"at 37° from c": 2.77, "at 38° from a": 3.03, "along b": 3.15}, "birefringence_at_long_wavelengths": 0.263, "birefringence_at_589_nm": 0.373, "abbe_number": null, "onset_of_direct_absorption_at_1_per_μm_eV": 3.02, "onset_above_band_gap_eV": 0.44, "onset_of_direct_absorption_at_10_per_μm_eV": 3.29, "direct_absorption_at_589_nm_per_μm": 0, "efficiency_of_an_ideal_solar_cell_0.5_μm_thick_by_direct_absorption_percent": 4.4}, "structure": {"cell": {"a": 13.073, "b": 4.03, "c": 9.656, "beta": 91.58}, "sites": [["Bi", "4i", 0.283, 0, 0.1941], ["Cd", "2a", 0, 0, 0], ["Cd", "2c", 0, 0, 0.5], ["S", "4i", 0.0812, 0, 0.7564], ["S", "4i", 0.3563, 0, 0.9464], ["Br", "4i", 0.3625, 0, 0.57]], "relaxed_in": "r²SCAN", "starting_structure": "a measured one from the Crystallography Open Database"}, "ground_state": {"method": "r²SCAN", "program": "dft", "energy_above_hull_meV_per_atom": 0, "magnetic_order": "none"}, "notes_on_the_results": {"notes": ["Every transition is moved up by 0.43 eV, which makes the least direct gap 2.58 eV, as in HSE06. That is also its band gap.", "The transition across r²SCAN's least direct gap, at the zone-boundary point k = (1, 0, 0), is forbidden or nearly so: its Kane energy 2|p|²/m is under 0.01 eV. The first transition at that point whose mean Kane energy is 1 eV or more lies 0.64 eV higher.", "Direct absorption that is under 1 per μm, but can still matter in a thick piece, begins at the least direct gap of 2.58 eV.", "Some polarisation reaches 1 per μm at 3.00 eV, and at 3.12 eV all of them do, a spread of 0.12 eV. The first polarisation lies at 41° from a and the last along b, 90° apart.", "Up to 10 eV, the mean ε₂, smoothed, has peaks of 18 at 4.5 eV and 4.2 at 8.6 eV.", "The mean index rises by 0.2445 from 656 to 486 nm, for an Abbe number of 8.1, which doesn't count, since the crystal absorbs at or near those wavelengths.", "Sunlight (AM1.5G) offers 5.3 mA/cm² above the band gap of 2.58 eV, of which a film 500 nm thick on a mirror, with no reflection at its front, absorbs 2.1. With only the radiative loss of a perfect absorber with that gap, a film's efficiency would be 4.4%.", "Spin–orbit coupling, which is left out, narrows the least direct gap by 0.42 eV, and may move the onsets by as much. A solar cell's efficiency could be far from this one."]}, "run_times": {"this_property": ["HSE06 single point with band energies (10 atoms, 48 k-points, bands at 1 k-point): 27 s on 16 vCPUs (AMD EPYC).", "r²SCAN single point with independent-particle optics, 2 runs (10 atoms, 80 k-points): 20 s (1 k-point for the optics, 19 empty bands) and 5.1 min (47 empty bands) on 4 vCPUs (AMD EPYC).", "Together these used 29 vCPU-minutes."]}}